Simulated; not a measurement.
{"film": "amorphous In–Ga–Zn oxide (In:Ga:Zn = 1:1:4)", "defect": "one added H", "method": "Plane-wave PAW DFT in VASP 6.6.1, with the potentials In_d, Ga_d_GW, Zn, O and H, at 450 eV, in a periodic amorphous cell of about 72 metal atoms, made self-consistent at the one k-point (¼, ¼, ¼). Each run begins with a rough one in PBEsol, which in a charged cell gives a BRMIX warning, as it starts from neutral atoms. Every run is a single point at a structure that r²SCAN relaxed in our DFT code, in a cell that a learned potential had quenched. A defect's structure is a minimum from a search about one site. It needn't be the lowest there, nor its charge the stable one. The cell has one defect for about 100 O, and a uniform background cancels any charge. Its O are matched to the perfect film's by the least movement, which also names any vacant site, and a distance from the defect is from the nearest of that site and its H. r²SCAN and LAK are meta-GGAs, and HSE06 is a screened hybrid. A shift is a core electron's binding energy, as XPS sees it, less its element's mean in the perfect cell. An initial-state shift has no hole, and is that of the depth of r²SCAN's 1s level, for the metals too. A shift with the hole comes from the cost in total energy of taking an electron from one atom's O 1s, In 3d, Ga 2p or Zn 2p shell and out of the cell, while the valence electrons relax, without spin, and the atoms and the other core electrons are held. That cost less the 1s level's depth is set against its mean over eight O, or two atoms of that metal, drawn at random from the perfect cell, and the difference is added to the initial-state shift. A defect's cell is aligned with the perfect one on the levels of the half of the atoms that lie furthest from the defect. The atoms described are any hydroxyl's O, the nearest metal to any H on metal and, where electrons are trapped, the nearby metal or pair of metals whose spheres gain most s electrons in r²SCAN. Beside an H, those must also match the metals that hold the electrons in our DFT code. If that leaves no O or no metal, the most changed one is added, which is that within 4 Å whose 1s level the defect moves most, up or down. In, Ga and Zn count as bonded to O within 2.65, 2.35 and 2.5 Å, and to H within 2.45, 2.2 and 2.25, and H to O within 1.3.", "film's_making": "The film is modelled by 6 cubic, periodic and stoichiometric cells of 156 atoms, with no surface and no hydrogen of their own. A learned potential cooled each from a melt, at 10 K/ps from 1,900 to 700 K, at no pressure. 2 more of this film's cells were dropped for beginning to crystallise. r²SCAN relaxed the cells to zero pressure, though a cube keeps a shear stress of about 1 GPa, and aged them: it put a vacancy (neutral, and +2) or a proton at each O, or a hydride beside each metal atom, relaxed, undid that and relaxed again, and kept any form that was over 0.04 eV lower with no O–O or metal–metal bond. A wider search can still find lower ones. A sputtered or ALD film isn't made so, and its structure may differ.", "known_errors": "An initial-state shift can have the wrong sign beside a defect: in our first 450 or so defects, r²SCAN's hole added 0.4 to 1.0 eV at a hydroxyl, and took 0.3 to 1.0 eV from a metal with trapped electrons, 0.2 ± 0.1 from a hydride's metal and 0.1 ± 0.2 from an O beside a vacancy. Beside a charged defect that was alone, with no free carriers, the shifts would be roughly 0.2 eV higher for each positive charge and lower for each negative one, which can be 100% of them, and that isn't added. The few drawn atoms leave the zero of the shifts with a hole unsure by about 0.04 eV, or 8% of a shift of 0.5 eV. In five defects' cells, a cutoff of 600 eV or four k-points moved r²SCAN's shifts by at most 0.01 eV, or 2% of their mean size. Between gases, such shifts were within about 5% of those of PySCF with all electrons, though each metal had only two or three gases. No larger cell was tried, and no second code has repeated a film.", "lab_check": "Against hydroxyls' measured O 1s shifts in eight crystalline hydroxides and oxyhydroxides, r²SCAN's were 14% (0.16 eV) off on average, mostly too small, which passes our bar of 25%. LAK's and HSE06's were 12% off. In amorphous InGaZnO₄, ZnGa₂O₄ and ZnAl₂O₄, seven separations of O 1s from a metal's line, less the same in that metal's own oxide, were 92% (0.23 eV) off in r²SCAN, which misses that bar, though the sources themselves scatter by 0.1 to 0.3 eV. The shifts of metal–metal bonds in GaSe and InSe had the right sign and were 33% too small, but are too few for a test. No shift at a vacancy or a hydride was checked.", "series": "XPS shifts: added H atoms in amorphous In–Ga–Zn oxide (In:Ga:Zn = 1:1:4)", "cell": {"name": "cell 2, site 146", "atoms_with_no_defect": "In12 Ga12 Zn48 O84", "side_Å": 12.43, "film's_density_g/cm³": 5.7}, "charge": "+1", "hydrogen_is": "a hydroxyl", "atoms_within_4_Å_of_the_defect_or_described_below,_by_their_numbers_in_this_cell,_xyz_in_Å": "H 156: 0.00 0.00 0.00; O 135: -0.74 -0.65 -0.14; O 146: 1.30 0.83 0.36; Zn 49: 0.04 -2.00 -1.51; In 9: -1.27 -1.01 1.99; O 130: -0.56 2.37 -1.01; Ga 20: 0.88 1.51 2.02; O 127: -0.96 1.06 2.31; In 5: 2.72 -0.63 -0.04; Zn 33: 1.51 2.19 -1.10; In 11: -1.31 1.00 -2.41; O 115: 1.99 -2.09 -1.38; O 99: -0.92 -1.01 -2.91; In 10: -1.74 2.65 0.92; O 122: 2.67 0.83 -2.05; O 123: 2.40 -1.75 1.83; O 109: -0.75 -2.97 1.70; Zn 57: -3.60 -0.23 -0.23; O 136: 0.24 3.24 1.81; O 144: -3.41 1.50 0.54; O 86: -2.99 -2.24 -0.53; O 128: 2.39 0.90 2.85; O 72: 0.03 -1.13 3.72; O 139: -3.28 0.24 -2.07; Zn 26: -1.63 -3.53 0.14; Zn 37: 1.11 -3.29 1.81", "atoms": [{"line": "O 1s of atom 135", "is": "a hydroxyl's O", "neighbours_(and_how_many_O_each_metal_has)": "Zn at 2.07 Å (4 O), In at 2.22 Å (5 O); H at 0.998 Å", "from_the_defect_Å": 1.0, "in_the_perfect_film": "Zn at 1.95 Å (4 O), In at 2.04 Å (5 O), In at 2.10 Å (6 O)", "moved_from_there_Å": 1.94, "initial-state_shift_in_r²SCAN_eV": -0.12, "of_which_the_change_from_the_perfect_film_eV": 0.36, "shift_with_the_hole_eV": {"r²SCAN": 0.24, "LAK": 0.39, "HSE06": 0.24}}, {"line": "Zn 2p of atom 26", "is": "the most changed metal within 4 Å", "neighbours": "O at 1.88, 1.95, 1.99 and 2.00 Å; nearest metal Zn at 2.70 Å", "from_the_defect_Å": 3.9, "in_the_perfect_film": "O at 1.91, 1.94, 1.97 and 2.03 Å; nearest metal Zn at 2.63 Å", "moved_from_there_Å": 0.08, "initial-state_shift_in_r²SCAN_eV": -0.41, "of_which_the_change_from_the_perfect_film_eV": -0.52, "shift_with_the_hole_eV": {"r²SCAN": -0.53, "LAK": -0.57, "HSE06": -0.56}}], "other_atoms_within_4_Å": {"columns": "the atom (and its neighbours), its distance from the defect in Å, its initial-state shift in r²SCAN, and the change in that from the perfect film, in eV", "rows": ["O 146 (InGaZn) 1.59 -0.34 0.10", "Zn 49 (4 O) 2.51 0.01 -0.16", "In 9 (5 O) 2.57 -0.03 -0.11", "O 130 (In2Zn2) 2.64 0.19 0.07", "Ga 20 (4 O) 2.67 0.04 0.09", "O 127 (In2GaZn, was InGaZn2) 2.71 0.29 0.21", "In 5 (6 O) 2.79 0.09 0.07", "Zn 33 (5 O) 2.88 -0.06 0.04", "In 11 (5 O) 2.92 0.37 0.01", "O 115 (InZn3) 3.20 0.03 0.03", "O 99 (In2Zn2) 3.21 -0.02 -0.11", "In 10 (6 O) 3.30 -0.05 0.07", "O 122 (InGaZn2) 3.47 -0.11 -0.08", "O 123 (InGaZn2) 3.49 0.06 0.08", "O 109 (InZn2, was InZn3) 3.51 -0.61 -0.85", "Zn 57 (4 O) 3.62 -0.04 0.05", "O 136 (InGa2) 3.72 0.19 -0.07", "O 144 (InZn2, was InZn3) 3.76 -0.36 0.13", "O 86 (InZn3) 3.77 -0.34 -0.11", "O 128 (Ga2Zn) 3.82 -0.14 0.01", "O 72 (InZn3) 3.89 -0.17 -0.02", "O 139 (In3Zn) 3.89 0.06 0.05", "Zn 37 (4 O) 3.91 -0.56 -0.23"]}, "initial-state_shifts_in_r²SCAN_of_the_cell's_83_O_other_than_a_hydroxyl's": {"mean_change_from_the_perfect_film_of_the_14_within_4_Å_eV": -0.04, "greatest_eV": {"here": 1.22, "at_the_same_sites_in_the_perfect_film": 1.3}, "number_over_+0.8_eV": {"here": 3, "at_the_same_sites_in_the_perfect_film": 3}}, "rough_addition_to_the_shifts_beside_the_defect_if_it_were_alone,_with_no_background_or_free_carriers,_as_a_point_charge_in_the_film's_calculated_static_permittivity_eV": 0.22, "mean_seconds_for_one_hole_on_16_vCPUs,_with_the_last_two_starting_from_r²SCAN's_orbitals": {"the start in PBEsol": 178, "r²SCAN": 231, "LAK": 252, "HSE06": 2023}, "run_times": ["r²SCAN ground state, with core levels and field gradients, in VASP, 2 runs (156 to 157 atoms): 633 to 717 s each on 16 vCPUs (AMD EPYC).", "single points with a core hole in r²SCAN, then LAK, then HSE06, in VASP, 2 runs (157 atoms): 2,501 to 2,872 s each on 16 vCPUs (Intel Xeon).", "LAK ground state, with core levels and field gradients, in VASP (157 atoms): 643 s on 16 vCPUs (AMD EPYC).", "HSE06 ground state, with core levels and field gradients, in VASP (157 atoms): 2,596 s on 16 vCPUs (AMD EPYC)."]}